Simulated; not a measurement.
{"formula": "K2CuGa3Se6", "space_group": "C2/c", "property": "the band gap in LAK, TASK, mTASK or HLE17, semilocal stand-ins for a hybrid", "method": {"name": "a meta-GGA made for gaps, starting from the crystal as relaxed in r²SCAN+rVV10", "program": "VASP 6.6.1", "settings": {"functional": "LAK"}, "run_in": "LAK", "in_general": "Each meta-GGA is self-consistent on the ground state's structure and magnetic order, without spin–orbit coupling. Against measured gaps, our mean signed errors for s–p semiconductors and for insulators over 4.5 eV were: TASK +0.1 and −0.5 eV, mTASK +0.4 and +0.5, LAK −0.2 and −2.4, HLE17 −0.3 and −1.7, and r²SCAN −0.6 and −2.5. All were low for oxides with empty d shells, and TASK averaged −0.7 in oxides and fluorides. VASP gives the levels, and our own scripts find the band edges. Any check in GPAW calls Libxc through a wrapper of our own for LAK and HLE17, and makes some of its PAW files afresh."}, "structure": {"cell": {"a": 10.986, "b": 11.01, "c": 20.649, "beta": 97.7}, "sites": [["K", "8f", 0.0861, 0.1924, 0.0811], ["K", "8f", 0.1706, 0.4331, 0.4187], ["Cu", "8f", 0.2505, 0.3129, 0.2501], ["Ga", "4e", 0, 0.0576, 0.25], ["Ga", "4e", 0, 0.5679, 0.25], ["Ga", "8f", 0.0336, 0.1874, 0.8817], ["Ga", "8f", 0.2173, 0.437, 0.6192], ["Se", "8f", 0.0867, 0.3003, 0.5484], ["Se", "8f", 0.1008, 0.4336, 0.1814], ["Se", "8f", 0.114, 0.0569, 0.6798], ["Se", "8f", 0.1349, 0.1922, 0.3186], ["Se", "8f", 0.1497, 0.3177, 0.82], ["Se", "8f", 0.1887, 0.0741, 0.9518]], "relaxed_in": "r²SCAN+rVV10", "starting_structure": "a measured one from the Crystallography Open Database"}, "values": {"band_gap_in_LAK_in_eV": 1.91, "excess_of_the_least_direct_gap_over_the_band_gap_in_LAK_in_eV": 0}, "notes_on_the_results": {"notes": ["Band gap in LAK, by VASP, on the structure that r²SCAN+rVV10 gave: 1.91 eV, direct, at Γ.", "Band gap in r²SCAN+rVV10 itself, by our DFT code in the ground state: 1.66 eV, direct, at Γ."]}, "run_times": {"this_calculation": ["VASP, LAK ground state and band-edge search (48 atoms, 9 k-points): 92 min on 16 vCPUs (Intel Xeon)."]}}